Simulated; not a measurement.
{"formula": "SrCl2", "space_group": "Fm-3m", "property": "relaxed structure and ground state", "method": {"name": "RPBE", "program": "dft", "in_general": "The crystal is relaxed with density functional theory in a plane-wave PAW code, using RPBE, a GGA functional, with spin. DFT starts from a learned potential's guess (PET-MAD or PET-OMat) where that lies near the starting structure, and from the starting structure too where the guess goes far. A few collinear magnetic orders are tried wherever a moment survives, and the relaxation keeps the starting symmetry unless such an order lowers it. All this is at 0 K, for perfectly ordered crystals, without zero-point energy, spin–orbit coupling, a Hubbard U or long-range dispersion forces."}, "structure": {"cell": {"a": 7.182}, "sites": [["Sr", "4a", 0, 0, 0], ["Cl", "8c", 0.25, 0.25, 0.25]], "relaxed_in": "RPBE", "starting_structure": "a measured one from the Crystallography Open Database", "before_relaxation": {"space_group": "Fm-3m", "cell": {"a": 6.971}, "sites": [["Sr", "4a", 0, 0, 0], ["Cl", "8c", 0.25, 0.25, 0.25]]}}, "values": {"volume_Å3_per_atom": 30.87, "density_g_per_cm3": 2.84, "formation_energy_eV_per_atom": -2.449, "band_gap_eV": 5.33, "least_direct_gap_eV": 5.63, "magnetic_order": "none"}, "measured": ["Measured at an unlisted temperature: a = 6.971 Å (Brauer and Müller, Zeitschrift für anorganische und allgemeine Chemie 295, 218, 1958; COD 1541509). The relaxed volume is 9.4% larger."], "notes_on_the_results": {"notes": ["Relaxed SrCl₂: space group Fm-3m, 3 atoms in the primitive cell, 30.87 Å³ per atom, 2.84 g/cm³", "Neighbours: Sr has 8 Cl at 3.11 Å [SrCl₈ cube]. Cl has 4 Sr at 3.11 Å.", "Formation energy: −2.449 eV per atom, from fcc Sr (space group Fm-3m, ferromagnetic in RPBE, unlike the real metal) and Cl₂ molecules.", "Magnetism: no moments survive from a start with parallel spins.", "Band gap (RPBE): 5.33 eV, indirect, from X to Γ. The least direct gap is 5.63 eV, at Γ."]}, "run_times": {"this_calculation": ["RPBE single point, 2 runs (3 atoms): 2 s (432 k-points) and 4 s (5×5×5 k-mesh, spin-polarised) on 4 vCPUs (Intel Xeon).", "RPBE relaxation (3 atoms, 5×5×5 k-mesh, 5 steps): 5 s on 4 vCPUs (Intel Xeon).", "RPBE single point with band energies, 2 runs (3 atoms, 5×5×5 k-mesh): 1 s (bands at 29 k-points) and 1 s (bands at 5 k-points) on 4 vCPUs (Intel Xeon).", "Together these used 52 vCPU-seconds."]}}